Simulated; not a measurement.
{"formula": "Ba2ScAs2", "space_group": "Ibam", "property": "magnetic moments under pressure", "method": {"name": "r²SCAN+rVV10, from cells of slightly less and more volume with the shape and atoms relaxed, at 0 K", "program": "dft", "known_error": "In our tests of r²SCAN on three strongly magnetic metals, the net moment's fall with pressure was within 12% of the measured one in two of them, but three times too small in YFe₂, and in 29 crystals whose d ln m/d ln V was 1 or more, another meta-GGA found no magnetic order in half, and typically differed by a factor of two in the rest."}, "caution": "The crystal's structure or ground state is in some doubt; see the notes after the results.", "values": {"log_moment_slope_with_log_volume": 3.09, "hydrostatic_bulk_modulus_GPa": 41.9}, "structure": {"cell": {"a": 7.226, "b": 13.37, "c": 6.655}, "sites": [["Ba", "8j", 0.1676, 0.353, 0], ["Sc", "4a", 0, 0, 0.25], ["As", "8j", 0.2117, 0.1078, 0]], "relaxed_in": "r²SCAN+rVV10", "starting_structure": "a calculated one from the Alexandria database"}, "ground_state": {"method": "r²SCAN+rVV10", "program": "dft", "energy_above_hull_meV_per_atom": 35, "magnetic_order": "antiferromagnetic"}, "notes_on_the_results": {"notes": ["With 2% less and more volume (steps of 0.02 in ln V), and the shape and atoms relaxed, in the same magnetic order, the pressure changes by +0.87 and −0.80 GPa, which is a bulk modulus of 41.9 GPa. Each 1% of volume changes a by 0.45%, b by 0.27% and c by 0.27%.", "The integral of the spin density's size, which is 0.14 μB per atom, changes by −6.10% when squeezed and by +6.25% when stretched, so d ln m/d ln V is 3.09.", "The remaining notes are on the crystal's structure and ground state.", "DFT often gives a metal weak moments that the real one lacks, so this one's may not be real."]}, "run_times": {"this_property": ["r²SCAN+rVV10 relaxation in a fixed cell, 8 runs (20 atoms, 144 k-points, spin-polarised): from 45 s (2 steps) to 68 s (3 steps) on 16 vCPUs (AMD EPYC), summing to 7.3 min."]}}